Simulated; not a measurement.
{"formula": "CsCmS2", "space_group": "R-3m", "property": "relaxed structure and formation energy", "method": {"name": "r²SCAN+rVV10", "program": "dft", "known_error": "On compounds of Pa to Cm in our tests, with or without rVV10, it missed over 50 measured formation enthalpies by 0.07 to 0.08 eV per atom and 147 volumes by 2.2% on average."}, "notes": ["DFT took every step of the relaxation. No distortion of lower symmetry was looked for, except any that an order of spins or orbitals brings, so the crystal may be unstable against one.", "The values with spin–orbit coupling rest on a further run, with no atom moved and the spins started along c. All the others leave it out. With Pa to Cm we haven't tested the coupling's effect on the formation energy against measurement, and it can differ much between functionals and between programs.", "The hull is built from a list of measured and predicted phases of these elements, in the same method. Most of those were relaxed by a learned potential and then loosely by DFT, which in a few left the potential's cell as it was.", "In our tests the cohesive energies of Th to Cm missed by up to 1 eV per atom.", "The density takes Cm's mass number as 247.", "Nearly all the compounds of Cm from which the hull is built are copies of like elements' compounds, so a missing competing phase is likelier than usual.", "Curium has no stable isotope, so this crystal is radioactive.", "A non-collinear magnetic order, of which none was calculated, may be lower.", "Its gap is called direct or indirect in the zone of the magnetic cell, which is twice as large as the crystal's primitive cell and folds its bands.", "The gap in r²SCAN+rVV10 is typically 20 to 30% too narrow, by our tests.", "With spin–orbit coupling a gap in r²SCAN+rVV10 is usually too narrow, so it needn't be nearer the real one than the gap without.", "r²SCAN+rVV10 can choose the wrong magnetic order, or give one to a crystal that really has none."], "caution": "Some of these results are doubtful; see the notes after them.", "values": {"formation_energy_eV_per_atom": -2.059, "energy_above_hull_meV_per_atom": 0, "cohesive_energy_eV_per_atom": 4.83, "band_gap_eV": 2.26, "gap_is_direct": false, "least_direct_gap_eV": 2.3, "density_g_per_cm3": 6.16, "volume_Å3_per_atom": 29.92, "magnetic_order": "antiferromagnetic", "kind_of_order_is_decided_in_this_method": true, "net_moment_μB_per_formula_unit": 0.0, "formation_energy_with_spin_orbit_eV_per_atom": -2.044, "band_gap_with_spin_orbit_eV": 2.1, "dimensions_of_bonding": 3, "is_polar": false, "nearest_neighbours_Å": {"Cm–S": 2.82, "Cs–S": 3.48}, "neighbours": {"Cs": "6 S at 3.48 Å", "Cm": "6 S at 2.82 Å [CmS₆ octahedron, angles 85 to 95°]", "S": "3 Cm at 2.82 Å and 3 Cs at 3.48 Å"}, "lowest_mixture_of_other_formulas": [{"formula": "Cm2S3", "space_group": "Pnma", "share_of_atoms": 0.625, "formation_energy_eV_per_atom": -2.291, "structure_is_by_analogy": true}, {"formula": "Cs2S", "space_group": "Pnma", "share_of_atoms": 0.375, "formation_energy_eV_per_atom": -1.279, "structure_is_from": "the Materials Project"}], "energy_above_that_mixture_meV_per_atom": -148}, "structure": {"cell": {"a": 4.146, "c": 24.111}, "sites": [["Cs", "3a", 0, 0, 0], ["Cm", "3b", 0, 0, 0.5], ["S", "6c", 0, 0, 0.2286]], "relaxed_in": "r²SCAN+rVV10", "before_relaxation": {"source": "a guess, made by putting other elements into another crystal's structure, with its cell estimated from like compounds, by learned potentials and a fit to DFT's volumes", "space_group": "R-3m", "cell": {"a": 4.193, "c": 23.972}, "sites": [["Cs", "3a", 0, 0, 0], ["Cm", "3b", 0, 0, 0.5], ["S", "6c", 0, 0, 0.227]]}}, "notes_on_the_results": {"notes": ["Through its 6 S, Cm shares edges with 6 Cm. That count leaves out Cs.", "The formation energy is relative to bcc Cs, antiferromagnetic distorted double hcp Cm and orthorhombic S₈.", "Another structure of this formula, one built by analogy with a form of CsPuS₂, in space group P6_3/mmc, lies 3 meV per atom below the crystal, which counts as a tie, and has nearly the same volume.", "The relaxed crystal is itself among the listed phases, one built by analogy with a form of CsCeS₂."]}, "run_times": {"relaxation_and_ground_state": ["r²SCAN+rVV10 single point, 9 runs (spin-polarised): from 8 s (4 atoms, 50 k-points, light settings) to 64 s (8 atoms, 64 k-points, light settings) on 4 vCPUs (Intel Xeon), summing to 4.4 min.", "r²SCAN+rVV10 single point (8 atoms, 196 k-points, spin-polarised): 25 s on 16 vCPUs (Intel Xeon).", "r²SCAN+rVV10 relaxation (4 atoms, 100 k-points, spin-polarised, 6 steps): 80 s on 4 vCPUs (Intel Xeon).", "r²SCAN+rVV10 single point with band energies, 2 runs (8 atoms, 196 k-points, spin-polarised): 26 s (bands at 10 k-points) and 36 s (bands at 88 k-points) on 16 vCPUs (Intel Xeon).", "r²SCAN+rVV10 single point with band energies (8 atoms, 24 k-points, bands at 11 k-points, spin-polarised): 41 s on 4 vCPUs (Intel Xeon).", "r²SCAN+rVV10+SOC single point with band energies, 2 runs (8 atoms, 24 k-points): 53 s (bands at 11 k-points) and 4.1 min (with a search for the band edges over many further k-points) on 16 vCPUs (Intel Xeon).", "Together these used 2.1 vCPU-hours."]}}